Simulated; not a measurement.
{"formula": "BiInS3", "space_group": "Ama2", "property": "relaxed structure and formation energy", "method": {"name": "r²SCAN+rVV10", "program": "dft", "known_error": "On layered crystals in our tests, it missed measured formation enthalpies by 0.08 eV per atom and volumes by 1.9% on average. Its competing phases and elements may have used any of our builds. Put on one zero, their energies agreed within 0.13 meV per atom in nine of ten, but about one magnetic run in fifty ended in another state."}, "notes": ["The values with spin–orbit coupling rest on a further run, with no atom moved. All the others leave it out. In our tests on four compounds of Pb, formation energies lay 0.12 eV per atom below measured enthalpies on average without the coupling, and 0.03 below with it.", "The hull is built from a list of measured and predicted phases of these elements, in the same method. Most of those were relaxed by a learned potential and then loosely by DFT, which in a few left the potential's cell as it was.", "Without spin–orbit coupling, which lowers free atoms of Tl, Pb, Bi and Po, the cohesive energy is too high.", "A label such as S1 counts that element's sites, in the structure's order.", "The formation energy is relative to rhombohedral Bi, fcc In and orthorhombic S₈."], "caution": "Some of these results are doubtful; see the notes after them.", "values": {"formation_energy_eV_per_atom": -0.553, "energy_above_hull_meV_per_atom": 69, "cohesive_energy_eV_per_atom": 3.44, "band_gap_eV": 1.49, "gap_is_direct": false, "least_direct_gap_eV": 1.71, "density_g_per_cm3": 5.55, "volume_Å3_per_atom": 25.15, "magnetic_order": "none", "formation_energy_with_spin_orbit_eV_per_atom": -0.489, "band_gap_with_spin_orbit_eV": 1.42, "least_direct_gap_with_spin_orbit_eV": 1.57, "dimensions_of_bonding": 2, "is_polar": true, "nearest_neighbours_Å": {"In–S": 2.55, "Bi–S": 2.67}, "neighbours": {"Bi": "6 S at 2.67 to 2.99 Å [BiS₆ octahedron, uneven bonds, angles 79 to 96°]", "In": "5 S (2 at 2.55, 1 at 2.56 and 2 at 2.70 Å) [InS₅ square pyramid]", "S1": "2 In at 2.55 Å and 1 Bi at 2.70 Å", "S2": "2 In at 2.70 Å and 3 Bi (1 at 2.94 and 2 at 2.99 Å)", "S3": "1 In at 2.56 Å and 2 Bi at 2.67 Å"}, "shortest_distances_of_other_pairs_Å": {"Bi–Bi": 3.81, "In–In": 3.81, "Bi–In": 3.84}, "lowest_mixture_of_other_formulas": [{"formula": "Bi3In5S12", "space_group": "C2/m", "share_of_atoms": 0.8, "formation_energy_eV_per_atom": -0.658, "structure_is_from": "the Materials Project"}, {"formula": "Bi2S3", "space_group": "Pnma", "share_of_atoms": 0.2, "formation_energy_eV_per_atom": -0.454, "structure_is_from": "the Materials Project"}], "energy_above_that_mixture_meV_per_atom": 63}, "measured": ["Measured on InBiS3 (Pnma): band gap 1.3 eV (film, 500 nm, optical absorption)."], "structure": {"cell": {"a": 3.812, "b": 19.267, "c": 6.848}, "sites": [["Bi", "4b", 0.25, 0.1553, 0], ["In", "4b", 0.25, 0.3554, 0.0147], ["S", "4b", 0.25, 0.0829, 0.3372], ["S", "4b", 0.25, 0.2345, 0.6322], ["S", "4b", 0.25, 0.4224, 0.3378]], "relaxed_in": "r²SCAN+rVV10", "before_relaxation": {"source": "a calculated one from the Alexandria database", "space_group": "Ama2", "cell": {"a": 3.846, "b": 20.624, "c": 6.97}, "sites": [["Bi", "4b", 0.25, 0.1623, 0], ["In", "4b", 0.25, 0.3506, 0.0175], ["S", "4b", 0.25, 0.0935, 0.3358], ["S", "4b", 0.25, 0.2352, 0.634], ["S", "4b", 0.25, 0.4119, 0.3402]]}}, "notes_on_the_results": {"notes": ["DFT reaches this structure both by itself and after a learned potential has taken the relaxation's first steps. No distortion of lower symmetry was looked for, except any that an order of spins or orbitals brings, so the crystal may be unstable against one.", "In a separate calculation of its elastic constants at 0 K, a strain lowered the structure's energy, so it came out mechanically unstable. These values are for it undistorted.", "Through its 6 S, Bi shares edges with 2 Bi and 3 In, and corners with 4 Bi (Bi–S–Bi 129°) and 4 In. Through its 5 S, In shares edges with 3 Bi and 2 In, and corners with 4 Bi.", "The strongest bonds, judged by their lengths, form layers, and the shortest contact between those is S–S at 3.54 Å.", "The crystal lies 69 meV per atom above another structure of this formula, one built by analogy with a form of InSbS₃, in space group Pnma. That structure has a formation energy of −0.623 eV per atom and 23.9 Å³ per atom, and is listed with 20 atoms in its primitive cell. On its own mesh of k-points, that structure's gap is 1.8 eV in r²SCAN+rVV10.", "No moments survive from a start with parallel spins.", "The band gap is indirect, from a point near k = (0.15, 0, 0) to Γ. At their nearest, the two edges' k-points lie 0.25 Å⁻¹ apart. The least direct gap lies at Γ. Here k is in the reciprocal axes of the conventional cell.", "Spin–orbit coupling narrows the gap in r²SCAN+rVV10 little, if at all. In our tests on such compounds of Pb, Bi or Po, that gap was typically 20 to 30% narrower than HSE06's, which may itself be too wide."]}, "run_times": {"relaxation_and_ground_state": ["The learned potential PET-MAD, first guess at the structure, which DFT may not use (10 atoms): 12 s on 4 vCPUs (AMD EPYC).", "r²SCAN+rVV10 single point, 3 runs (10 atoms): from 7 s (25 k-points) to 14 s (36 k-points, spin-polarised) on 4 vCPUs (AMD EPYC), summing to 35 s.", "r²SCAN+rVV10 relaxation, 3 runs (10 atoms): from 11 s (25 k-points, 4 steps) to 21 s (36 k-points, 8 steps) on 4 vCPUs (AMD EPYC), summing to 46 s.", "r²SCAN+rVV10 relaxation (10 atoms, 144 k-points, 2 steps): 10 s on 16 vCPUs (AMD EPYC).", "r²SCAN+rVV10 single point with band energies (10 atoms, 36 k-points, bands at 66 k-points): 8 s on 16 vCPUs (AMD EPYC).", "r²SCAN+rVV10 single point with band energies (10 atoms, 36 k-points, bands at 10 k-points): 10 s on 4 vCPUs (AMD EPYC).", "r²SCAN+rVV10+SOC single point with band energies (10 atoms, 25 k-points, bands at 12 k-points): 12 s on 16 vCPUs (AMD EPYC).", "Together these used 15 vCPU-minutes."]}}